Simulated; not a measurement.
{"formula": "ZnNiFe4O8", "space_group": "R3m", "property": "electric field gradients and quadrupole couplings", "method": {"name": "r²SCAN+U (U = 2.4 eV on Ni and 2.5 eV on Fe)", "program": "our DFT code", "known_error": "In our tests on 74 crystals, none a known magnet or with a U, 83 quadrupole couplings lay typically 10% from the measured ones, but small ones can be far off, and in four salts with nearly degenerate d orbitals Fe's Mössbauer splittings were mostly 1.6 to 3 times too large."}, "notes": ["The gradients are for atoms at rest. Vzz is the tensor's principal value of largest size. A coupling is the size of eQVzz/h, for the isotope's tabulated quadrupole moment Q (Stone, IAEA, INDC(NDS)-0833, 2021). A site's number counts its element's sites in the structure's order.", "The gradient at Ni is less sure than the known error says. In our repeats of gradients over 0.3 × 10²¹ V/m² that passed our other checks, our DFT code's and VASP's sizes differed by over a quarter at 17 of 48 sites of Ni and 12 of 44 of Ir, against 4% of all others.", "The gradients are those of the magnetic state, whose order, uneven filling of the orbitals or slight distortion can give a site a gradient or an asymmetry that the structure's symmetry forbids. Where it makes a site's atoms differ, the largest is given. An NQR line leaves out the hyperfine field of that order, which would split it.", "The remaining notes are on the crystal's structure and ground state.", "In our tests on oxides, the gap in r²SCAN with a U missed measured ones by 0.5 eV on average, and was about as often too wide as too narrow.", "r²SCAN+U can choose the wrong magnetic order, or give one to a crystal that really has none."], "caution": "The crystal's structure or ground state is in some doubt; see the notes after the results.", "structure": {"cell": {"a": 5.96, "c": 14.467}, "sites": [["Zn", "3a", 0, 0, 0], ["Ni", "3a", 0, 0, 0.3773], ["Fe", "3a", 0, 0, 0.7553], ["Fe", "9b", 0.1647, 0.8353, 0.2118], ["O", "3a", 0, 0, 0.136], ["O", "3a", 0, 0, 0.6223], ["O", "9b", 0.1596, 0.8404, 0.4655], ["O", "9b", 0.1783, 0.8217, 0.9555]], "relaxed_in": "r²SCAN+U (U = 2.4 eV on Ni and 2.5 eV on Fe)", "starting_structure": "a calculated one from the Materials Project"}, "values": {"sites": {"Zn": {"Vzz_1e21_V_per_m2": 0.85, "asymmetry": 0.0, "Vzz_axis": "along c (towards a neighbouring O)", "isotope": "67Zn", "quadrupole_coupling_size_MHz": 2.5, "highest_NQR_line_MHz": 0.751}, "Ni": {"Vzz_1e21_V_per_m2": 1.1, "asymmetry": 0.0, "isotope": "61Ni", "quadrupole_coupling_size_MHz": 4.3, "highest_NQR_line_MHz": 2.15}, "Fe1": {"Vzz_1e21_V_per_m2": 1.08, "asymmetry": 0.0}, "Fe2": {"Vzz_1e21_V_per_m2": 1.72, "asymmetry": 0.45}, "O1": {"Vzz_1e21_V_per_m2": 2.65, "asymmetry": 0.0, "isotope": "17O", "quadrupole_coupling_size_MHz": 1.64, "highest_NQR_line_MHz": 0.492}, "O2": {"Vzz_1e21_V_per_m2": 3.14, "asymmetry": 0.0, "isotope": "17O", "quadrupole_coupling_size_MHz": 1.95, "highest_NQR_line_MHz": 0.584}, "O3": {"Vzz_1e21_V_per_m2": 3.27, "asymmetry": 0.19, "isotope": "17O", "quadrupole_coupling_size_MHz": 2.02, "highest_NQR_line_MHz": 0.603}, "O4": {"Vzz_1e21_V_per_m2": 2.87, "asymmetry": 0.27, "isotope": "17O", "quadrupole_coupling_size_MHz": 1.78, "highest_NQR_line_MHz": 0.526}}}, "ground_state": {"method": "r²SCAN+U", "program": "our DFT code", "energy_above_hull_meV_per_atom": 8, "magnetic_order": "ferrimagnetic"}, "notes_on_the_results": {"notes": ["The remaining notes are on the crystal's structure and ground state.", "Learned potentials relaxed some other structures of this formula and put them higher, and DFT didn't calculate them, so one may still be lower."]}, "run_times": {"this_property": ["Our DFT code, r²SCAN+U single point with electric field gradients (14 atoms, 7×7×7 k-mesh, spin-polarised): 24 s on 16 vCPUs (AMD EPYC)."]}}